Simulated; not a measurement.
{"formula": "Mo1.5Cr1.5Ge", "space_group": "Pm-3n", "property": "random alloy", "of": {"alloy": "(Mo1-xCrx)3Ge", "x": 0.5}, "method": {"name": "r²SCAN on a special quasirandom cell of 64 atoms, at 0 K and without the entropy of mixing", "program": "The DFT code, and icet 4.0 for the arrangement", "known_error": "We have no test on such alloys, and in our tests on eight alloys of two metals, the mixing energy missed the measured or fitted one by 17 meV per atom on average, and by 48 in Cu–Au."}, "notes": ["In our tests on metals, r²SCAN made strong magnets' moments 14% too large on average, and gave moments to many that have no magnetic order, which can also shift a mixing energy.", "The formation energy is relative to bcc Mo, antiferromagnetic bcc Cr and diamond Ge.", "r²SCAN puts the magnetic metals Cr, Fe and Co too low in energy beside many of their compounds, so one that has been made can seem unstable, most of all where that element is among its competing phases. In our tests, the formation energies of CoSb, Co₂P, Zr₂Co, HfCo₂, FeGe, FeSi and Cr₃Si lay about 0.1 to 0.2 eV per atom above measured ones, but those of Pt's alloys with Cr or Fe (CrPt₃, FePt, FePt₃ and Fe₃Pt) lay about as far below."], "structure": {"cell": {"a": 4.818}, "sites": [[{"Mo": 0.5, "Cr": 0.5}, "6c", 0.25, 0, 0.5], ["Ge", "2a", 0, 0, 0]], "relaxed_in": "r²SCAN", "starting_structure": "one between the relaxed Mo3Ge and Cr3Ge, both begun in the structure of Mo3Ge, which is a calculated one from the Materials Project"}, "values": {"mixing_energy_meV_per_atom": 41.2, "interaction_parameter_eV_per_shared_site": 0.22, "formation_energy_eV_per_atom": -0.022, "net_spin_moment_μB_per_atom": 0.0, "mean_sizes_of_spin_moments_in_atomic_spheres_μB": {"Mo": 0.18, "Cr": 1.97}, "density_g_per_cm3": 8.75, "volume_Å3_per_atom": 13.98, "volume_above_vegards_law_percent": 0.8}, "ground_state": {"method": "r²SCAN", "program": "dft", "energy_above_hull_meV_per_atom": 73}, "notes_on_the_results": {"notes": ["Among measured and predicted phases the hull is of Mo3Ge (Pm-3n), Cr and MoGe2 (Pnma), and lies 32 meV per atom below the end members in this structure, from which the mixing energy is taken.", "The mixing energy takes the end members on their usual meshes, and would be 41.8 meV per atom with them on the cell's own k-points. In our tests on small cells of metals, the k-points left errors of up to 4 meV per atom in the mixing energy.", "The cell's spins were started in the antiferromagnetic order that was found for Cr3Ge. No other start was tried, so a lower state may exist, and a real alloy's spins may be disordered. The mixing energy is taken from each end member's own lowest state, which for Mo3Ge has no moments.", "The structure is the supercell's average, in Mo3Ge's symmetry, and the atoms lie up to 0.10 Å from its sites. A learned potential took the relaxation's first steps, and DFT finished it."]}, "run_times": {"this_property": ["r²SCAN single point, 5 runs (8 atoms): from 4 s (5×5×5 k-mesh, spin-polarised) to 8 s (686 k-points) on 4 vCPUs, summing to 27 s.", "r²SCAN relaxation (8 atoms, 500 k-points, 5 steps): 11 s on 4 vCPUs (Intel Xeon 6975P-C).", "r²SCAN single point with band energies (8 atoms, 500 k-points, bands at 100 k-points): 13 s on 4 vCPUs (Intel Xeon Platinum 8259CL).", "The learned potential PET-OMat, first guess at the structure, which DFT may not use (8 atoms): 9 s on 4 vCPUs (Intel Xeon).", "r²SCAN single point, 24 runs: from 5 s (8 atoms, 500 k-points, light settings) to 42 s (8 atoms, 864 k-points, spin-polarised) on 4 vCPUs (AMD EPYC), summing to 6.7 min.", "r²SCAN single point, 11 runs: from 6 s (16 atoms, 250 k-points, spin-polarised, light settings) to 12 min (64 atoms, 120 k-points, spin-polarised) on 16 vCPUs (AMD EPYC), summing to 14 min.", "r²SCAN relaxation, 2 runs (8 atoms, 500 k-points, 6 steps): 9 to 11 s each on 4 vCPUs (AMD EPYC).", "r²SCAN relaxation, 4 runs (spin-polarised): from 12 s (8 atoms, 500 k-points, 6 steps) to 12 min (64 atoms, 4×4×4 k-mesh, 6 steps) on 16 vCPUs (AMD EPYC), summing to 12 min.", "r²SCAN single point with band energies (8 atoms, 864 k-points, bands at 213 k-points, spin-polarised): 18 s on 16 vCPUs (AMD EPYC).", "The learned potential PET-OMat, relaxations of the shaken end members, with the choice of their supercell (64 atoms): 22 s on 4 vCPUs (AMD EPYC).", "icet and the learned potential PET-OMat, search for a special quasirandom structure, and its relaxation to start DFT from (64 atoms): 29 s on 4 vCPUs (AMD EPYC).", "Together these used 7.8 vCPU-hours.", "Its runs, timed or not, include those on its pure end members."]}}